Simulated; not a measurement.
{"formula": "SrWO4", "space_group": "I4_1/a", "property": "the optical frequencies, with the atoms that move in each", "method": {"name": "lattice dynamics at Γ, starting from the crystal as relaxed in PBE", "program": "our DFT code", "run_in": "PBE", "as_run": ["Our DFT code calculated the vibrations at Γ by perturbation theory in PBE, for the relaxed crystal."], "in_general": "The harmonic frequencies at the zone centre of the primitive cell are calculated in the ground state's own method and magnetic order, for a metal or an insulator. They leave out the longitudinal shift, anharmonicity and the rest of the zone, so they can't show that a crystal is stable. Against 15 or more crystals' measurements, r²SCAN's and HSE06's highest frequency was typically 2 or 3% off, more if soft. Our DFT code gives the force constants, or VASP the forces on displaced atoms, from which our own scripts take them. The scripts impose the crystal's symmetry and the acoustic sum rule, and find the modes."}, "notes": ["Our DFT code calculated the vibrations at Γ by perturbation theory in PBE, for the relaxed crystal."], "values": {"lowest_optical_vibration_at_Γ_in_cm⁻¹": 74, "highest_vibration_at_Γ_without_the_longitudinal_shift_in_cm⁻¹": 899}, "structure": {"origin_choice": 2, "cell": {"a": 5.488, "c": 12.125}, "sites": [["Sr", "4a", 0, 0.25, 0.125], ["W", "4b", 0, 0.25, 0.625], ["O", "16f", 0.137, 0.0134, 0.7068]], "relaxed_in": "PBE", "starting_structure": "a calculated one from the Materials Project"}, "notes_on_the_results": {"notes": ["Optical vibrations at Γ in cm⁻¹, each with the element that has the largest share of its kinetic energy: 74 (80% W), 95 (×2, 68% W), 119 (×2, 85% Sr), 125 (72% Sr), 127 (×2, 57% Sr), 137 (×2, 73% O), 146 (94% Sr), 179 (100% O), 217 (×2, 94% O), 233 (100% O), 246 (90% O), 289 (×2, 89% O), 315 (99% O), 318 (100% O), 356 (97% O), 360 (×2, 95% O), 387 (98% O), 388 (100% O), 775 (90% O), 776 (×2, 88% O), 781 (×2, 87% O), 814 (87% O), 899 (100% O), 899 (100% O). In a polar crystal these are the transverse frequencies.", "Each element's frequency in cm⁻¹, if one of its atoms moved in every primitive cell, all in step, with the other atoms held, as a root mean square over sites and directions: Sr 122, W 294 and O 506. The root mean square of all the frequencies at Γ, with the three acoustic ones as zero, is 433 cm⁻¹."]}, "run_times": {"this_calculation": ["Our DFT code, PBE DFPT Γ-point phonons with their ground state (12 atoms, 75 k-points): 18 s on 16 vCPUs (AMD EPYC)."]}}